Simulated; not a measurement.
{"subject": "A step of wet etching: the Ti–N bond of TiF₃–NHTi(OH)₃, attacked in water by F⁻, with 3 further water molecules", "context": "The cluster is a free molecule that stands for one site of the oxidised surface of a nitride of Ti, with no lattice to hold it. A metal starts with at most four neighbours here, fewer than it has in many solids, and so may react far more easily than its film. Its levels include its uptake of water, which is taken to be fast, so they aren't like for like with a nonmetal's. It can take up only the case's own few waters, which it shares with any second metal, so it may still have too few. The etchant is met in ammonium fluoride and buffered HF. Clusters and etchants are crossed systematically, so this needn't be a workable etch, and one step's rate isn't a film's etch rate.", "cluster_smiles": "[OH][Ti]([OH])([OH])[NH:2][Ti:1]([F])([F])[F]", "etchant_smiles": "[F-:3]", "numbered_atoms": "1 is the centre, 2 leaves it, and 3 or an atom like it attacks. Protons on N, O, S and halogens are free to move, so the names are of the starting forms.", "total_charge": -1, "method": {"search": "A learned potential (OrbMol-v2), with a correction for the solvent that we fitted to DFT, searched at random for the complexes, intermediates and saddles, with protons passing directly or by way of the other molecules. It kept only paths on which the named etchant breaks the named bond, though a water may bind the centre too, and which leave the cluster's other bonds whole. So an attack by another of the molecules, on another bond or on a capping group may be faster. It also left out structures with a further bridge to a metal, which can be much lower. Most of that search ran on a quicker network that we taught to copy the potential, which then refined the lowest. A second search tried more of the waters on each metal, and other ways of sharing them and their protons, at the minima and saddles of the likelier paths, and a third did so again at those that then seemed to decide the barrier. DFT converged those that seemed clearly lower, and ωB97M-V chose among them. B3LYP-D4 binds each of a metal's ligands about 10 kJ/mol more weakly than ωB97M-V. That, and its liking for H₃O⁺, were then allowed for in choosing those forms, the paths and the side wells. All structures are closed shells, so no path by way of radicals, or of the solid's own electrons and holes, was searched.", "structures_and_vibrations": "B3LYP-D4 in PySCF, in a C-PCM continuum of water with SMD's radii (but at least 2 Å for metals), then converged the lowest candidates, followed each saddle downhill to both its ends by relaxations in short steps, and gave the vibrations, by differences of its forces. Its basis is def2-SVP on H to F, and def2-TZVP on heavier atoms without the main groups' f functions, with diffuse functions on N, chalcogens and halogens. Every structure, vibration and energy here is from DFT or beyond. ", "energies": "Final energies are single points by PySCF, in the def2-TZVPD basis with density fitting, in SMD's continuum of water at 25 °C, with SMD18's radii for Br and I and at least 2 Å for each metal. Elements past Kr have def2's scalar-relativistic core potentials, and there is no other relativity, no spin–orbit coupling and no counterpoise correction. The second continuum is C-PCM, with 1.2 times the van der Waals radii (1.32 Å for H, and at least 2.4 Å for metals) and no surface tensions. The values in a vacuum are on the same structures. There most ions with two or more negative charges don't bind their last electrons, which only the basis holds in. CCSD(T) is a composite estimate of its basis limit in a vacuum, with ωB97M-V's solvation energy added: Hartree–Fock in quadruple zeta, MP2's correlation extrapolated from triple and quadruple zeta (both by PySCF), and Psi4's DLPNO-CCSD(T) less its local MP2 in triple zeta, with its normal cut-offs, but for a tight one on pairs and looser ones on triples. The bases are jun-cc-pV(n+d)Z for H, B to F and Al to Cl, cc-pwCVnZ for the d block, and aug-cc-pwCVnZ less its highest diffuse shell for the heavier p block, with core potentials from Cu on. The d block's outer cores and the heavier p block's d shells are correlated, and other cores are frozen. On 14 small reactions of ours, the local approximation was 0.014 eV (0.6% of their mean size) from canonical CCSD(T) on average, and at most 0.04 eV (3%), and bound every complex a little too weakly.", "charges_and_bond_orders": "Charges, Wiberg's bond orders (both in intrinsic atomic orbitals) and frontier levels are ωB97M-V's in SMD. Atoms are numbered by their lines in that point's own structure, and angles are in degrees.", "free_energies": "A free energy adds to each method's energy the zero-point and thermal terms of a rigid rotor and harmonic oscillator, with Grimme's free-rotor entropy for soft modes, at 1 mol/L. Each state is the lowest arrangement that was found for it, with no symmetry number or entropy of conformers, so values are for one bond. Changes of conformer and of hydrogen bonds, the moves of protons away from an intermediate's centre or within the reactants' and products' complexes, and a metal's uptake of water are all taken to be fast.", "barriers_and_rates": "The barrier is the largest rise in free energy along the path, from the separate reactants, their complex, or any intermediate that is reached before that rise's top. B3LYP-D4, with estimated thermal terms, judges which minima off the path are so reached. But where such a minimum seemed deep enough to raise the barrier, and its way in lay within about 30 kJ/mol of that top, ωB97M-V at 25 °C settles it for all methods. Every method's barrier is along the path that is lowest by ωB97M-V, which needn't be its own lowest. Rates are Eyring's, with no tunnelling or recrossing. The continuum is that of pure water at 25 °C at every temperature, which is a rough stand-in for a hot or concentrated bath, and its own entropy is counted in the energy. Bringing molecules together costs a gas's entropy here, so a barrier from the separate reactants probably grows too fast with temperature, by roughly 15 kJ/mol in 100 K, and these rates give no reliable activation energy."}, "known_errors": "These calculations missed their check against measurements, in every method. On 31 measured rates of molecules in water, ωB97M-V's barriers are 13 kJ/mol (17%) off on average, which is over a hundredfold in rate. It orders 49 of 53 clearly different pairs of molecules' rates rightly, but its differences are about as far off as the measured ones are large. Against 19 etch rates of Si, Ge and their compounds, each taken as one site's barrier, it's 27 kJ/mol (30%) off, and orders only 16 of 21 clear pairs rightly, so it doesn't predict selectivities. Its 22 activation energies are 30 kJ/mol (51%) too low on average. No molecule tested an oxidation, fluoride's attack on Si, or any bond of Si or Ge but Si–O, and nothing tested HfO₂, ZrO₂, a low-k film or any III–V compound but AlN. For metals, ωB97M-V's barriers are 15 kJ/mol (29%) too low on average for eight exchanges on dissolved Al and Ga. Against nine etch rates of metals' oxides they are 44 (54%) too low, and order only 8 of 14 clear pairs rightly. In our own tests, three new searches in place of the one, with an earlier and less thorough way of following them up, moved 102 barriers by 4 kJ/mol (6%) on average, 13 of them by over 10, and by at most 26. Converging and vibrating the structures again in a triple-zeta basis on every atom moved 21 smaller cases' barriers by 1.2 kJ/mol (1.4%) on average, and by at most 4. The forces leave out the grid's response. Adding it, on a finer grid, moved 34 structures' free energies by 0.3 kJ/mol on average (0.4% of a typical barrier), and by at most 3.", "separate_reactants": {"about": "The zero of every level is the cluster alone at 1 mol/L, and the etchant together with its waters at 1 mol/L, each in the continuum. Its metal has taken up no more water there, so the other levels include any that it then binds.", "cluster": {"centre": "Ti6", "centre's_charge": 1.63, "centre's_neighbours": [{"atoms": "Ti6–N5", "group": "NH(Ti), which leaves", "length_ang": 1.831, "bond_order": 1.19, "charge": -0.93, "hydrogen_bonds_accepted": 0}, {"atoms": "Ti6–F7", "group": "F", "length_ang": 1.799, "bond_order": 0.78, "charge": -0.51, "hydrogen_bonds_accepted": 0, "angle_from_the_leaving_atom": 109}, {"atoms": "Ti6–F8", "group": "F", "length_ang": 1.783, "bond_order": 0.84, "charge": -0.48, "hydrogen_bonds_accepted": 0, "angle_from_the_leaving_atom": 107}, {"atoms": "Ti6–F9", "group": "F", "length_ang": 1.797, "bond_order": 0.79, "charge": -0.51, "hydrogen_bonds_accepted": 0, "angle_from_the_leaving_atom": 110}], "highest_filled_eV": -10.385, "lowest_empty_eV": 0.105}, "etchant_with_its_waters": {"molecules": "F⁻ + 3 H₂O", "highest_filled_eV": -11.043, "imaginary_modes_counted_as_real_per_cm": ["44i"]}}, "mechanism": "binding first: the metal takes a new group, beside its waters or in place of one, and the bond breaks afterwards", "lowest_path_found": [{"point": "the reactants' complex", "molecules": "Ti₂H₁₀NO₆F₃ + F⁻", "free_energy_at_25_C_kJ_per_mol": {"ωB97M-V": -76.4, "PBE0-D3(BJ)": -59.8, "r²SCAN-D4": -78.0, "LC-ωPBE-D3(BJ)": -73.5, "ωB97M-V in C-PCM": -90.2}, "energy_without_thermal_terms_by_ωB97M-V_kJ_per_mol": -168.3, "centre": "Ti6", "centre's_charge": 1.56, "centre's_neighbours": [{"atoms": "Ti6–N5", "group": "NH₂(Ti), which leaves", "length_ang": 2.138, "bond_order": 0.49, "charge": -0.96, "hydrogen_bonds_accepted": 0}, {"atoms": "Ti6–F7", "group": "F", "length_ang": 1.862, "bond_order": 0.67, "charge": -0.57, "hydrogen_bonds_accepted": 0, "angle_from_the_leaving_atom": 158}, {"atoms": "Ti6–F8", "group": "F", "length_ang": 1.849, "bond_order": 0.69, "charge": -0.56, "hydrogen_bonds_accepted": 0, "angle_from_the_leaving_atom": 87}, {"atoms": "Ti6–F9", "group": "F", "length_ang": 1.913, "bond_order": 0.55, "charge": -0.58, "hydrogen_bonds_accepted": 1, "angle_from_the_leaving_atom": 84}, {"atoms": "Ti6–O11", "group": "OH", "length_ang": 1.761, "bond_order": 1.22, "charge": -0.72, "hydrogen_bonds_accepted": 0, "angle_from_the_leaving_atom": 97}, {"atoms": "Ti6–O12", "group": "OH₂", "length_ang": 2.515, "bond_order": 0.14, "charge": -0.76, "hydrogen_bonds_accepted": 0, "angle_from_the_leaving_atom": 79}], "imaginary_modes_counted_as_real_per_cm": ["7i"]}, {"point": "saddle 1", "what": "Between the two ends of its descents, Ti6–F10 forms.", "unstable_mode_per_cm": "101i", "that_mode_mostly_changes": ["Ti6–F10"], "free_energy_at_25_C_kJ_per_mol": {"ωB97M-V": -42.0, "PBE0-D3(BJ)": -37.2, "r²SCAN-D4": -54.3, "LC-ωPBE-D3(BJ)": -37.9, "ωB97M-V in C-PCM": -53.1}, "energy_without_thermal_terms_by_ωB97M-V_kJ_per_mol": -133.2, "centre": "Ti6", "centre's_charge": 1.6, "centre's_neighbours": [{"atoms": "Ti6–N5", "group": "NH₂(Ti), which leaves", "length_ang": 2.182, "bond_order": 0.42, "charge": -0.94, "hydrogen_bonds_accepted": 0}, {"atoms": "Ti6–F7", "group": "F", "length_ang": 1.872, "bond_order": 0.65, "charge": -0.56, "hydrogen_bonds_accepted": 1, "angle_from_the_leaving_atom": 172}, {"atoms": "Ti6–F8", "group": "F", "length_ang": 1.838, "bond_order": 0.69, "charge": -0.55, "hydrogen_bonds_accepted": 0, "angle_from_the_leaving_atom": 82}, {"atoms": "Ti6–F9", "group": "F", "length_ang": 1.8, "bond_order": 0.82, "charge": -0.49, "hydrogen_bonds_accepted": 0, "angle_from_the_leaving_atom": 90}, {"atoms": "Ti6–F10", "group": "F", "length_ang": 2.907, "bond_order": 0.07, "charge": -0.66, "hydrogen_bonds_accepted": 3, "angle_from_the_leaving_atom": 93}, {"atoms": "Ti6–O11", "group": "OH", "length_ang": 1.789, "bond_order": 1.09, "charge": -0.75, "hydrogen_bonds_accepted": 0, "angle_from_the_leaving_atom": 89}]}, {"point": "intermediate 1", "what": "an intermediate with the bond whole, and a new group other than water on the metal", "molecules": "Ti₂H₈NO₅F₄⁻ + H₂O", "free_energy_at_25_C_kJ_per_mol": {"ωB97M-V": -102.8, "PBE0-D3(BJ)": -85.1, "r²SCAN-D4": -104.6, "LC-ωPBE-D3(BJ)": -97.2, "ωB97M-V in C-PCM": -119.9}, "energy_without_thermal_terms_by_ωB97M-V_kJ_per_mol": -209.8, "centre": "Ti6", "centre's_charge": 1.64, "centre's_neighbours": [{"atoms": "Ti6–N5", "group": "NH₂(Ti), which leaves", "length_ang": 2.126, "bond_order": 0.51, "charge": -0.96, "hydrogen_bonds_accepted": 0}, {"atoms": "Ti6–F7", "group": "F", "length_ang": 1.834, "bond_order": 0.73, "charge": -0.54, "hydrogen_bonds_accepted": 0, "angle_from_the_leaving_atom": 88}, {"atoms": "Ti6–F8", "group": "F", "length_ang": 1.852, "bond_order": 0.71, "charge": -0.55, "hydrogen_bonds_accepted": 0, "angle_from_the_leaving_atom": 170}, {"atoms": "Ti6–F9", "group": "F", "length_ang": 1.82, "bond_order": 0.78, "charge": -0.51, "hydrogen_bonds_accepted": 0, "angle_from_the_leaving_atom": 93}, {"atoms": "Ti6–F10", "group": "F", "length_ang": 1.889, "bond_order": 0.6, "charge": -0.56, "hydrogen_bonds_accepted": 1, "angle_from_the_leaving_atom": 84}, {"atoms": "Ti6–O13", "group": "OH₂", "length_ang": 2.124, "bond_order": 0.35, "charge": -0.74, "hydrogen_bonds_accepted": 0, "angle_from_the_leaving_atom": 86}]}, {"point": "held point 1", "what": "No lower saddle was found for this part, in which Ti6–N5 breaks. In its place this is the structure relaxed with N5–Ti6 held apart, from which DFT falls to the bonded side when it's let go.", "force_left_on_that_bond_eV_per_ang": 0.03, "free_energy_at_25_C_kJ_per_mol": {"ωB97M-V": -73.3, "PBE0-D3(BJ)": -66.2, "r²SCAN-D4": -80.8, "LC-ωPBE-D3(BJ)": -64.9, "ωB97M-V in C-PCM": -87.4}, "energy_without_thermal_terms_by_ωB97M-V_kJ_per_mol": -149.9, "centre": "Ti6", "centre's_charge": 1.64, "centre's_neighbours": [{"atoms": "Ti6–N5", "group": "NH₂(Ti), which leaves", "length_ang": 3.689, "bond_order": 0, "charge": -0.92, "hydrogen_bonds_accepted": 0}, {"atoms": "Ti6–F7", "group": "F", "length_ang": 1.836, "bond_order": 0.72, "charge": -0.55, "hydrogen_bonds_accepted": 0, "angle_from_the_leaving_atom": 72}, {"atoms": "Ti6–F8", "group": "F", "length_ang": 1.862, "bond_order": 0.64, "charge": -0.55, "hydrogen_bonds_accepted": 1, "angle_from_the_leaving_atom": 77}, {"atoms": "Ti6–F9", "group": "F", "length_ang": 1.861, "bond_order": 0.64, "charge": -0.55, "hydrogen_bonds_accepted": 1, "angle_from_the_leaving_atom": 68}, {"atoms": "Ti6–F10", "group": "F", "length_ang": 1.871, "bond_order": 0.63, "charge": -0.55, "hydrogen_bonds_accepted": 1, "angle_from_the_leaving_atom": 87}, {"atoms": "Ti6–O13", "group": "OH", "length_ang": 1.792, "bond_order": 1.08, "charge": -0.73, "hydrogen_bonds_accepted": 0, "angle_from_the_leaving_atom": 172}]}, {"point": "the products' complex", "molecules": "TiH₁₀NO₅⁺ + TiOF₄²⁻", "free_energy_at_25_C_kJ_per_mol": {"ωB97M-V": -163.2, "PBE0-D3(BJ)": -141.8, "r²SCAN-D4": -162.3, "LC-ωPBE-D3(BJ)": -160.6, "ωB97M-V in C-PCM": -173.7}, "energy_without_thermal_terms_by_ωB97M-V_kJ_per_mol": -266.9, "centre": "Ti6", "centre's_charge": 1.54, "centre's_neighbours": [{"atoms": "Ti6–N5", "group": "NH₃(Ti), which leaves", "length_ang": 6.104, "bond_order": 0, "charge": -0.78, "hydrogen_bonds_accepted": 0}, {"atoms": "Ti6–F7", "group": "F", "length_ang": 1.884, "bond_order": 0.61, "charge": -0.62, "hydrogen_bonds_accepted": 0}, {"atoms": "Ti6–F8", "group": "F", "length_ang": 1.928, "bond_order": 0.5, "charge": -0.61, "hydrogen_bonds_accepted": 1}, {"atoms": "Ti6–F9", "group": "F", "length_ang": 1.882, "bond_order": 0.61, "charge": -0.62, "hydrogen_bonds_accepted": 0}, {"atoms": "Ti6–F10", "group": "F", "length_ang": 1.942, "bond_order": 0.48, "charge": -0.61, "hydrogen_bonds_accepted": 1}, {"atoms": "Ti6–O13", "group": "O", "length_ang": 1.683, "bond_order": 1.61, "charge": -0.79, "hydrogen_bonds_accepted": 1}]}], "barrier": {"at_25_C_kJ_per_mol": {"ωB97M-V": 34.4, "PBE0-D3(BJ)": 22.6, "r²SCAN-D4": 23.8, "LC-ωPBE-D3(BJ)": 35.7, "ωB97M-V in C-PCM": 37.1}, "range_over_the_methods_kJ_per_mol": 14.5, "that_range_as_percent_of_ωB97M-V's_barrier": 42, "by_ωB97M-V_it_runs": "from the reactants' complex to saddle 1", "its_parts_by_ωB97M-V_kJ_per_mol": {"energy_in_a_vacuum": -10.9, "the_continuum": 45.9, "zero_point_energy": -3.4, "thermal_enthalpy": -2.5, "minus_T_times_entropy": 5.3}, "the_same_rise_by_the_structures'_B3LYP-D4_kJ_per_mol": 24.2}, "rates": [{"celsius": 25, "barrier_by_ωB97M-V_kJ_per_mol": 34.4, "log10_of_the_rate_per_second_with_1_mol_per_L_of_etchant": {"ωB97M-V": 6.8, "PBE0-D3(BJ)": 8.8, "r²SCAN-D4": 8.6, "LC-ωPBE-D3(BJ)": 6.5, "ωB97M-V in C-PCM": 6.3}}, {"celsius": 80, "barrier_by_ωB97M-V_kJ_per_mol": 35.3, "log10_of_the_rate_per_second_with_1_mol_per_L_of_etchant": {"ωB97M-V": 7.7, "PBE0-D3(BJ)": 9.4, "r²SCAN-D4": 9.2, "LC-ωPBE-D3(BJ)": 7.5, "ωB97M-V in C-PCM": 7.3}}], "net_reaction": {"about": "That bond's reaction with the neutral reagent, between separate molecules in the continuum with no explicit water, each at 1 mol/L but for water, which is pure. The form of [NH2][Ti]([OH])([OH])[OH] that is used has NH₃(Ti) and O(Ti) in place of the named form's NH₂(Ti) and OH(Ti), since none was found that is clearly lower by ωB97M-V. Against eight measured equilibria, ωB97M-V's net reactions are 28 kJ/mol (109%) too favourable for the four in which HF replaces a borate's OH, and 6 (47%) off on average for the rest. Against the NBS tables (Wagman et al., J. Phys. Chem. Ref. Data 11, Suppl. 2, 1982), ωB97M-V in SMD hydrates a lone HF 14 kJ/mol (43%) too weakly, and a water 4 kJ/mol (16%) too strongly, which by itself makes the side with HF too high.", "smiles": "F + [OH][Ti]([OH])([OH])[NH][Ti]([F])([F])[F] >> [F][Ti]([F])([F])[F] + [NH2][Ti]([OH])([OH])[OH]", "free_energy_at_25_C_kJ_per_mol": {"ωB97M-V": -110.4, "PBE0-D3(BJ)": -105.6, "r²SCAN-D4": -114.2, "LC-ωPBE-D3(BJ)": -122.1, "CCSD(T)": -123.9, "ωB97M-V in C-PCM": -97.8}, "energy_without_thermal_terms_by_ωB97M-V_kJ_per_mol": -115.9}, "other_saddles_or_held_points": {"about": "These are the structures' own B3LYP-D4 energies, with no thermal terms, above the reactants' complex. None is on the paths above.", "list": [{"between": ["the reactants' complex", "an intermediate with the bond whole, and a new group other than water on the metal"], "is_a_saddle": true, "energy_kJ_per_mol": 36.9, "changing_bonds_ang": ["Ti–F 3.03"]}, {"between": ["intermediate 1", "an intermediate with the bond whole, and a new group other than water on the metal"], "is_a_saddle": true, "energy_kJ_per_mol": 42.9, "changing_bonds_ang": ["Ti–F 2.36", "F–H 1.09", "O–H 1.28"]}]}, "starts_in_the_search": 11558, "series": ["MF₃–NHM(OH)₃, in which what changes is the element M", "TiF₃–NHTi(OH)₃ with each etchant"], "structures_ang": {"the separate cluster": ["O 1.123 1.257 -0.758", "Ti 0.406 -0.355 -1.121", "O -0.758 -0.428 -2.504", "O 1.654 -1.646 -1.383", "N -0.569 -0.708 0.527", "Ti -0.622 0.448 1.946", "F 1.032 0.622 2.633", "F -1.730 -0.245 3.158", "F -1.200 2.061 1.407", "H 0.754 2.136 -0.943", "H -1.556 0.119 -2.603", "H 2.529 -1.652 -0.960", "H -1.063 -1.608 0.599"], "the reactants' complex": ["O -0.647 3.226 -0.511", "Ti -0.073 1.859 0.213", "O 1.012 2.257 1.691", "O -1.731 1.354 1.353", "N -0.543 0.064 -0.833", "Ti 0.331 -1.751 -0.119", "F 1.088 -3.450 -0.208", "F -1.393 -2.407 0.018", "F 1.938 -1.023 -0.856", "F -1.242 -0.390 2.994", "O 0.552 -1.249 1.555", "O -0.020 -2.320 -2.544", "O 1.695 1.565 -0.983", "H -2.199 2.094 1.768", "H 1.131 3.177 1.970", "H -1.569 0.630 2.086", "H -0.298 0.175 -1.821", "H -0.189 -0.920 2.205", "H -1.559 -0.053 -0.818", "H -0.955 -2.282 -2.799", "H 0.232 -3.248 -2.674", "H 2.469 2.079 -0.703", "H 1.968 0.611 -0.985"], "saddle 1": ["O 2.334 2.739 -1.829", "Ti 1.073 1.714 -1.009", "O 1.219 1.633 0.757", "O -0.580 2.209 -1.530", "N 1.232 -0.228 -1.566", "Ti 0.255 -1.782 -0.387", "F -0.383 -3.070 0.811", "F 1.696 -1.507 0.720", "F 0.690 -2.992 -1.646", "F -0.505 0.095 1.698", "O -1.334 -1.126 -0.884", "O -2.336 1.107 0.232", "O -0.753 -1.924 3.375", "H 3.181 2.987 -1.423", "H 0.547 1.028 1.239", "H -1.339 1.947 -0.949", "H 2.228 -0.474 -1.596", "H -1.835 -0.325 -0.585", "H 0.885 -0.312 -2.528", "H -1.727 0.791 0.960", "H -3.222 1.207 0.608", "H -0.664 -1.100 2.835", "H -0.660 -2.613 2.695"], "intermediate 1": ["O 1.606 0.980 -1.306", "Ti 0.495 -0.569 -1.534", "O 1.248 -1.586 -2.608", "O -1.231 -1.694 -0.781", "N 1.117 -1.196 0.423", "Ti 0.509 -0.177 2.187", "F 2.238 0.407 2.368", "F -0.185 0.890 3.532", "F 0.745 -1.655 3.221", "F -1.232 -0.691 1.661", "O -0.951 0.407 -2.388", "O -1.964 1.900 -0.404", "O 0.304 1.529 0.938", "H 2.570 0.889 -1.343", "H 0.865 -2.182 0.545", "H -1.425 -1.407 0.143", "H 2.141 -1.181 0.412", "H -0.602 1.688 0.537", "H -0.743 0.867 -3.215", "H -2.031 -1.502 -1.297", "H -2.726 1.421 -0.045", "H 0.922 1.495 0.152", "H -1.671 1.369 -1.198"], "held point 1": ["O 0.686 -1.529 2.153", "Ti 0.904 0.261 2.173", "O 1.209 0.813 3.905", "O 2.320 0.794 1.130", "N -0.664 1.004 1.433", "Ti 0.156 0.950 -2.163", "F -0.661 2.553 -1.795", "F 1.699 1.662 -1.401", "F -1.474 0.133 -1.793", "F 0.938 -0.724 -1.869", "O -2.414 -1.896 -0.211", "O 0.226 -2.774 -0.177", "O 0.333 1.039 -3.943", "H 0.583 -2.047 1.303", "H -1.413 0.477 0.982", "H 2.176 1.118 0.217", "H -0.866 2.005 1.406", "H -2.159 -1.112 -0.740", "H -2.630 -1.545 0.666", "H -0.744 -2.596 -0.172", "H 1.213 1.741 4.188", "H 0.011 1.789 -4.474", "H 0.569 -2.116 -0.816"], "the products' complex": ["O 0.412 -2.518 -1.691", "Ti 0.546 -1.625 -0.046", "O 1.699 -2.509 0.735", "O 1.769 -0.058 -0.702", "N -1.207 -2.691 0.738", "Ti 0.149 3.204 -0.081", "F 1.287 4.528 0.626", "F -1.532 2.262 -0.028", "F -0.753 4.552 -1.035", "F 0.505 2.216 1.552", "O 0.000 -0.309 1.598", "O -1.236 -0.194 -0.991", "O 1.044 2.357 -1.227", "H -0.239 -2.214 -2.343", "H -1.202 -3.680 0.477", "H 2.629 0.027 -0.265", "H -1.272 -2.651 1.759", "H -2.071 -2.286 0.367", "H -1.362 0.709 -0.613", "H 0.208 0.667 1.564", "H -1.121 -0.055 -1.943", "H 1.454 0.887 -0.920", "H 0.292 -0.619 2.469"]}, "run_times": ["search by a learned potential (OrbMol-v2) plus a model of solvation, 8 runs (10 to 23 atoms): 38 to 2,125 s each on 16 vCPUs (AMD EPYC, Intel Xeon).", "convergence of saddles, with the descents to their ends, by B3LYP-D4 in C-PCM water, in PySCF, 6 runs (23 atoms): 739 to 1,374 s each on 8 vCPUs (AMD EPYC, Intel Xeon).", "relaxation of the lowest candidates by B3LYP-D4 in C-PCM water, in PySCF, 7 runs (13 to 23 atoms): 327 to 727 s each on 8 vCPUs (AMD EPYC, Intel Xeon).", "vibrations by B3LYP-D4 in C-PCM water, in PySCF, 9 runs (13 to 23 atoms): 212 to 1,366 s each on 16 vCPUs (AMD EPYC, Intel Xeon).", "def2-TZVPD single points in PySCF, in four functionals in SMD water, and in ωB97M-V also in C-PCM and a vacuum, 11 runs (23 atoms): 522 to 1,185 s each on 8 vCPUs (AMD EPYC, Intel Xeon).", "relaxation of the lowest candidates by B3LYP-D4 in C-PCM water, in PySCF, 4 runs (2 to 10 atoms): 12 to 149 s each on 4 vCPUs (AMD EPYC, Intel Xeon).", "vibrations by B3LYP-D4 in C-PCM water, in PySCF, 4 runs (2 to 10 atoms): 7 to 167 s each on 4 vCPUs (AMD EPYC, Intel Xeon).", "search by a learned potential (OrbMol-v2) plus a model of solvation, 3 runs (2 to 10 atoms): 11 to 238 s each on 4 vCPUs (AMD EPYC).", "def2-TZVPD single points in PySCF, in four functionals in SMD water, and in ωB97M-V also in C-PCM and a vacuum, 5 runs (2 to 13 atoms): 11 to 546 s each on 4 vCPUs (AMD EPYC, Intel Xeon)."]}